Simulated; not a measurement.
{"formula": "CrNbSe4", "space_group": "P2/m", "property": "magnetic ground state among collinear orders", "method": {"name": "r²SCAN+rVV10", "program": "dft", "known_error": "On metals of V to Ni other than oxides and halides in our tests, it told rightly whether a magnet has a net moment or is an antiferromagnet in 82 of 96, made strong magnets' net moments 14% too large on average, and gave moments to 13 of 22 that have no magnetic order. Its competing phases and elements may have used any of our builds. Put on one zero, their energies agreed within 0.13 meV per atom in nine of ten, but about one magnetic run in fifty ended in another state."}, "notes": ["The moments are spins alone, and a site's is that within a sphere whose radius is about 0.4 of its atom's shortest bond.", "Plain r²SCAN's moments in the antiferromagnetic metals that we tested were about right where the measured ones are large, but 1 to 2 μB too high where those are about 2 μB or less. Plain r²SCAN also gives moments, small or large, to many metals that have no magnetic order.", "Without a U, r²SCAN+rVV10 can turn an insulating sulfide or selenide with moments into a metal, as r²SCAN did GaV₄S₈ in our tests, though most such metals had no gap in HSE06 either."], "caution": "Some of these results are doubtful; see the notes after them.", "structure": {"cell": {"a": 6.049, "b": 3.497, "c": 6.617, "beta": 106.63}, "sites": [["Cr", "1a", 0, 0, 0], ["Nb", "1e", 0.5, 0.5, 0], ["Se", "2m", 0.2455, 0, 0.7496], ["Se", "2n", 0.2372, 0.5, 0.2433]], "relaxed_in": "r²SCAN+rVV10", "starting_structure": "a calculated one from the Alexandria database"}, "values": {"magnetic_order": "antiferromagnetic", "kind_of_order_is_decided_in_this_method": true, "net_moment_μB_per_formula_unit": 0.0, "site_moments_μB": {"Cr": [2.7, -2.7]}, "list_of_orders": [{"order": "spins opposed in none of the Cr–Cr pairs at 3.53 Å, all at 6.06 Å and all at 6.61 Å", "energy_meV_per_magnetic_atom": -35}, {"order": "spins opposed in none of the Cr–Cr pairs at 3.53 Å, all at 6.06 Å and none at 6.61 Å", "energy_meV_per_magnetic_atom": -33}, {"order": "the ground state's order (spins opposed in all of the Cr–Cr pairs at 3.53 Å, none at 6.06 Å and none at 6.61 Å)", "energy_meV_per_magnetic_atom": -33}, {"order": "spins opposed in none of the Cr–Cr pairs at 3.53 Å, all at 6.06 Å and half at 6.61 Å", "energy_meV_per_magnetic_atom": -32}, {"order": "parallel spins", "energy_meV_per_magnetic_atom": 0}]}, "ground_state": {"method": "r²SCAN+rVV10", "program": "dft", "energy_above_hull_meV_per_atom": 34}, "notes_on_the_results": {"notes": ["By their coarse meshes of k-points, the list's energies can be several meV off.", "Spins are opposed in all of the Cr–Cr pairs at 3.50 Å. The spins form alternating (010) layers, 3.5 Å apart.", "This is the lowest state found from 16 collinear starts. The list's distances and energies, per Cr, are from rougher runs with fewer k-points, on the structure relaxed from parallel spins. With the two compared states relaxed and with the full k-points, this state lies 35 meV per Cr below parallel spins. The order that is lowest in the list has no final run to set against this one, so the pattern of the opposed spins is in doubt. The list leaves out further states, from −31 up."]}}